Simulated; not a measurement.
{"subject": "A step of wet etching: the Si–C bond of Si(CH₂SiH₃)₂(OH)–CH₂SiH₃, attacked in water by H₃O⁺ (hydrolysis), with 3 further water molecules", "context": "The cluster is a free molecule that stands for one site of SiC or SiCO, with no lattice to hold it. The etchant is met in acid baths. Clusters and etchants are crossed systematically, so this needn't be a workable etch, and one step's rate isn't a film's etch rate.", "cluster_smiles": "O[Si:1](C[SiH3])(C[SiH3])[CH2:2][SiH3]", "etchant_smiles": "[OH3+:3]", "numbered_atoms": "1 is the centre, 2 leaves it, and 3 or an atom like it attacks. Protons on N, O, S and halogens are free to move, so the names are of the starting forms.", "total_charge": 1, "method": {"search": "A learned potential (OrbMol-v2), with a correction for the solvent that we fitted to DFT, searched at random for the complexes, intermediates and saddles, with protons passing directly or by way of the other molecules. It kept only paths on which the named etchant breaks the named bond, though a water may bind the centre too, and which leave the cluster's other bonds whole. So an attack by another of the molecules, on another bond or on a capping group may be faster. Most of that search ran on a quicker network that we taught to copy the potential, which then refined the lowest. All structures are closed shells, so no path by way of radicals, or of the solid's own electrons and holes, was searched.", "structures_and_vibrations": "B3LYP-D4 in PySCF, in a C-PCM continuum of water with SMD's radii (but at least 2 Å for metals), then converged the lowest candidates, followed each saddle downhill to both its ends by relaxations in short steps, and gave the vibrations, by differences of its forces. Its basis is def2-SVP on H to F, and def2-TZVP on heavier atoms without the main groups' f functions, with diffuse functions on N, chalcogens and halogens. Every structure, vibration and energy here is from DFT or beyond. ", "energies": "Final energies are single points by PySCF, in the def2-TZVPD basis with density fitting, in SMD's continuum of water at 25 °C, with SMD18's radii for Br and I and at least 2 Å for each metal. Elements past Kr have def2's scalar-relativistic core potentials, and there is no other relativity, no spin–orbit coupling and no counterpoise correction. The second continuum is C-PCM, with 1.2 times the van der Waals radii (1.32 Å for H, and at least 2.4 Å for metals) and no surface tensions. The values in a vacuum are on the same structures. There most ions with two or more negative charges don't bind their last electrons, which only the basis holds in. CCSD(T) is a composite estimate of its basis limit in a vacuum, with ωB97M-V's solvation energy added: Hartree–Fock in quadruple zeta, MP2's correlation extrapolated from triple and quadruple zeta (both by PySCF), and Psi4's DLPNO-CCSD(T) less its local MP2 in triple zeta, with its normal cut-offs, but for a tight one on pairs and looser ones on triples. The bases are jun-cc-pV(n+d)Z for H, B to F and Al to Cl, cc-pwCVnZ for the d block, and aug-cc-pwCVnZ less its highest diffuse shell for the heavier p block, with core potentials from Cu on. The d block's outer cores and the heavier p block's d shells are correlated, and other cores are frozen. On 14 small reactions of ours, the local approximation was 0.014 eV (0.6% of their mean size) from canonical CCSD(T) on average, and at most 0.04 eV (3%), and bound every complex a little too weakly.", "charges_and_bond_orders": "Charges, Wiberg's bond orders (both in intrinsic atomic orbitals) and frontier levels are ωB97M-V's in SMD. Atoms are numbered by their lines in that point's own structure, and angles are in degrees.", "free_energies": "A free energy adds to each method's energy the zero-point and thermal terms of a rigid rotor and harmonic oscillator, with Grimme's free-rotor entropy for soft modes, at 1 mol/L. Each state is the lowest arrangement that was found for it, with no symmetry number or entropy of conformers, so values are for one bond. Changes of conformer and of hydrogen bonds, the moves of protons away from an intermediate's centre or within the reactants' and products' complexes, and a metal's uptake of water are all taken to be fast.", "barriers_and_rates": "The barrier is the largest rise in free energy along the path, from the separate reactants, their complex, or any intermediate that is reached before that rise's top. B3LYP-D4, with estimated thermal terms, judges which minima off the path are so reached. But where such a minimum seemed deep enough to raise the barrier, and its way in lay within about 30 kJ/mol of that top, ωB97M-V at 25 °C settles it for all methods. Every method's barrier is along the path that is lowest by ωB97M-V, which needn't be its own lowest. Rates are Eyring's, with no tunnelling or recrossing. The continuum is that of pure water at 25 °C at every temperature, which is a rough stand-in for a hot or concentrated bath, and its own entropy is counted in the energy. Bringing molecules together costs a gas's entropy here, so a barrier from the separate reactants probably grows too fast with temperature, by roughly 15 kJ/mol in 100 K, and these rates give no reliable activation energy."}, "known_errors": "These calculations missed their check against measurements, in every method. On 31 measured rates of molecules in water, ωB97M-V's barriers are 13 kJ/mol (17%) off on average, which is over a hundredfold in rate. It orders 49 of 53 clearly different pairs of molecules' rates rightly, but its differences are about as far off as the measured ones are large. Against 19 etch rates of Si, Ge and their compounds, each taken as one site's barrier, it's 27 kJ/mol (30%) off, and orders only 16 of 21 clear pairs rightly, so it doesn't predict selectivities. Its 22 activation energies are 30 kJ/mol (51%) too low on average. No molecule tested an oxidation, fluoride's attack on Si, or any bond of Si or Ge but Si–O, and nothing tested HfO₂, ZrO₂, a low-k film or any III–V compound but AlN. H₃O⁺ has to stay beside the bond, and one of its own few waters attacks, so its barrier is probably higher than in a bath. Water's own path also runs in such a bath, so a barrier above water's doesn't mean that this etchant slows the step. In our own tests, three new searches in place of the one, with an earlier and less thorough way of following them up, moved 102 barriers by 4 kJ/mol (6%) on average, 13 of them by over 10, and by at most 26. Converging and vibrating the structures again in a triple-zeta basis on every atom moved 21 smaller cases' barriers by 1.2 kJ/mol (1.4%) on average, and by at most 4. The forces leave out the grid's response. Adding it, on a finer grid, moved 34 structures' free energies by 0.3 kJ/mol on average (0.4% of a typical barrier), and by at most 3.", "separate_reactants": {"about": "The zero of every level is the cluster alone at 1 mol/L, and the etchant together with its waters at 1 mol/L, each in the continuum.", "cluster": {"centre": "Si2", "centre's_charge": 1.58, "centre's_neighbours": [{"atoms": "Si2–C7", "group": "CH₂(Si), which leaves", "length_ang": 1.87, "bond_order": 0.8, "charge": -1.1}, {"atoms": "Si2–O1", "group": "OH", "length_ang": 1.674, "bond_order": 0.75, "charge": -0.9, "hydrogen_bonds_accepted": 0, "angle_from_the_leaving_atom": 110}, {"atoms": "Si2–C3", "group": "CH₂(Si)", "length_ang": 1.864, "bond_order": 0.82, "charge": -1.09, "angle_from_the_leaving_atom": 111}, {"atoms": "Si2–C5", "group": "CH₂(Si)", "length_ang": 1.869, "bond_order": 0.8, "charge": -1.11, "angle_from_the_leaving_atom": 110}], "highest_filled_eV": -10.087, "lowest_empty_eV": 0.95}, "etchant_with_its_waters": {"molecules": "H₃O⁺ + 3 H₂O", "highest_filled_eV": -12.24, "imaginary_modes_counted_as_real_per_cm": ["30i"]}}, "mechanism": "dissociative: the bond breaks before the new group binds", "lowest_path_found": [{"point": "the reactants' complex", "molecules": "Si₄C₃H₁₆O + H₃O⁺ + 3 H₂O", "free_energy_at_25_C_kJ_per_mol": {"ωB97M-V": 25.3, "PBE0-D3(BJ)": 18.7, "r²SCAN-D4": 21.0, "LC-ωPBE-D3(BJ)": 25.2, "ωB97M-V in C-PCM": 27.7}, "energy_without_thermal_terms_by_ωB97M-V_kJ_per_mol": -39.7, "centre": "Si2", "centre's_charge": 1.57, "centre's_neighbours": [{"atoms": "Si2–C7", "group": "CH₂(Si), which leaves", "length_ang": 1.866, "bond_order": 0.81, "charge": -1.1}, {"atoms": "Si2–O1", "group": "OH", "length_ang": 1.685, "bond_order": 0.7, "charge": -0.86, "hydrogen_bonds_accepted": 1, "angle_from_the_leaving_atom": 109}, {"atoms": "Si2–C3", "group": "CH₂(Si)", "length_ang": 1.862, "bond_order": 0.83, "charge": -1.09, "angle_from_the_leaving_atom": 112}, {"atoms": "Si2–C5", "group": "CH₂(Si)", "length_ang": 1.868, "bond_order": 0.81, "charge": -1.1, "angle_from_the_leaving_atom": 110}], "imaginary_modes_counted_as_real_per_cm": ["32i"]}, {"point": "saddle 1", "what": "Between the two ends of its descents, H36 moves from O12 to C7.", "unstable_mode_per_cm": "1244i", "that_mode_mostly_changes": ["O12–H36", "C7–H36"], "free_energy_at_25_C_kJ_per_mol": {"ωB97M-V": 156.3, "PBE0-D3(BJ)": 148.9, "r²SCAN-D4": 142.6, "LC-ωPBE-D3(BJ)": 158.2, "ωB97M-V in C-PCM": 154.0}, "energy_without_thermal_terms_by_ωB97M-V_kJ_per_mol": 94.4, "centre": "Si2", "centre's_charge": 1.63, "centre's_neighbours": [{"atoms": "Si2–C7", "group": "CH₃(Si), which leaves", "length_ang": 1.969, "bond_order": 0.56, "charge": -1.1}, {"atoms": "Si2–O1", "group": "OH", "length_ang": 1.642, "bond_order": 0.82, "charge": -0.9, "hydrogen_bonds_accepted": 0, "angle_from_the_leaving_atom": 108}, {"atoms": "Si2–C3", "group": "CH₂(Si)", "length_ang": 1.851, "bond_order": 0.84, "charge": -1.09, "angle_from_the_leaving_atom": 104}, {"atoms": "Si2–C5", "group": "CH₂(Si)", "length_ang": 1.853, "bond_order": 0.82, "charge": -1.1, "angle_from_the_leaving_atom": 110}], "other_changing_bonds": [{"atoms": "C7–H36", "length_ang": 1.355, "bond_order": 0.44}, {"atoms": "O12–H36", "length_ang": 1.303, "bond_order": 0.34}]}, {"point": "intermediate 1", "what": "an intermediate with the bond whole", "molecules": "Si₄C₃H₁₇O⁺ + 4 H₂O", "free_energy_at_25_C_kJ_per_mol": {"ωB97M-V": 130.2, "PBE0-D3(BJ)": 129.1, "r²SCAN-D4": 124.0, "LC-ωPBE-D3(BJ)": 141.9, "ωB97M-V in C-PCM": 129.5}, "energy_without_thermal_terms_by_ωB97M-V_kJ_per_mol": 71.2, "centre": "Si2", "centre's_charge": 1.69, "centre's_neighbours": [{"atoms": "Si2–C7", "group": "CH₃(Si), which leaves", "length_ang": 2.462, "bond_order": 0.17, "charge": -0.92}, {"atoms": "Si2–O1", "group": "OH", "length_ang": 1.599, "bond_order": 0.95, "charge": -0.86, "hydrogen_bonds_accepted": 1, "angle_from_the_leaving_atom": 98}, {"atoms": "Si2–C3", "group": "CH₂(Si)", "length_ang": 1.824, "bond_order": 0.9, "charge": -1.11, "angle_from_the_leaving_atom": 100}, {"atoms": "Si2–C5", "group": "CH₂(Si)", "length_ang": 1.82, "bond_order": 0.92, "charge": -1.1, "angle_from_the_leaving_atom": 99}]}, {"point": "saddle 2", "what": "Between the two ends of its descents, Si2–C7 breaks and H13 moves from O1 to O9.", "unstable_mode_per_cm": "460i", "that_mode_mostly_changes": ["O1–H13", "O9–H13"], "free_energy_at_25_C_kJ_per_mol": {"ωB97M-V": 127.9, "PBE0-D3(BJ)": 125.4, "r²SCAN-D4": 118.1, "LC-ωPBE-D3(BJ)": 139.6, "ωB97M-V in C-PCM": 127.8}, "energy_without_thermal_terms_by_ωB97M-V_kJ_per_mol": 80.7, "note": "By ωB97M-V, with the thermal terms, it lies under a neighbouring minimum, and so is no barrier from that side.", "centre": "Si2", "centre's_charge": 1.69, "centre's_neighbours": [{"atoms": "Si2–C7", "group": "CH₃(Si), which leaves", "length_ang": 2.828, "bond_order": 0.06, "charge": -0.9}, {"atoms": "Si2–O1", "group": "O", "length_ang": 1.564, "bond_order": 1.14, "charge": -0.93, "hydrogen_bonds_accepted": 1, "angle_from_the_leaving_atom": 96}, {"atoms": "Si2–C3", "group": "CH₂(Si)", "length_ang": 1.823, "bond_order": 0.88, "charge": -1.12, "angle_from_the_leaving_atom": 93}, {"atoms": "Si2–C5", "group": "CH₂(Si)", "length_ang": 1.821, "bond_order": 0.9, "charge": -1.11, "angle_from_the_leaving_atom": 94}], "other_changing_bonds": [{"atoms": "O1–H13", "length_ang": 1.208, "bond_order": 0.41}, {"atoms": "O9–H13", "length_ang": 1.199, "bond_order": 0.42}]}, {"point": "intermediate 2", "what": "an intermediate with the bond broken and nothing in its place", "molecules": "Si₃C₂H₁₀O + SiCH₆ + H₃O⁺ + 3 H₂O", "free_energy_at_25_C_kJ_per_mol": {"ωB97M-V": 122.5, "PBE0-D3(BJ)": 113.1, "r²SCAN-D4": 104.0, "LC-ωPBE-D3(BJ)": 130.6, "ωB97M-V in C-PCM": 121.6}, "energy_without_thermal_terms_by_ωB97M-V_kJ_per_mol": 64.5, "centre": "Si2", "centre's_charge": 1.62, "centre's_neighbours": [{"atoms": "Si2–C7", "group": "CH₃(Si), which leaves", "length_ang": 3.926, "bond_order": 0, "charge": -0.89}, {"atoms": "Si2–O1", "group": "O", "length_ang": 1.568, "bond_order": 1.1, "charge": -0.96, "hydrogen_bonds_accepted": 2, "angle_from_the_leaving_atom": 64}, {"atoms": "Si2–C3", "group": "CH₂(Si)", "length_ang": 1.836, "bond_order": 0.86, "charge": -1.11, "angle_from_the_leaving_atom": 109}, {"atoms": "Si2–C5", "group": "CH₂(Si)", "length_ang": 1.836, "bond_order": 0.87, "charge": -1.11, "angle_from_the_leaving_atom": 117}]}, {"point": "saddle 3", "what": "Between the two ends of its descents, H29 moves from O11 to O1.", "unstable_mode_per_cm": "495i", "that_mode_mostly_changes": ["O1–H29", "O11–H29"], "free_energy_at_25_C_kJ_per_mol": {"ωB97M-V": 115.8, "PBE0-D3(BJ)": 106.9, "r²SCAN-D4": 97.4, "LC-ωPBE-D3(BJ)": 123.9, "ωB97M-V in C-PCM": 112.8}, "energy_without_thermal_terms_by_ωB97M-V_kJ_per_mol": 64.1, "note": "By ωB97M-V, with the thermal terms, it lies under a neighbouring minimum, and so is no barrier from that side.", "centre": "Si2", "centre's_charge": 1.63, "centre's_neighbours": [{"atoms": "Si2–C7", "group": "CH₃(Si), which leaves", "length_ang": 3.907, "bond_order": 0, "charge": -0.89}, {"atoms": "Si2–O1", "group": "O", "length_ang": 1.578, "bond_order": 1.03, "charge": -0.93, "hydrogen_bonds_accepted": 2, "angle_from_the_leaving_atom": 63}, {"atoms": "Si2–C3", "group": "CH₂(Si)", "length_ang": 1.832, "bond_order": 0.87, "charge": -1.11, "angle_from_the_leaving_atom": 110}, {"atoms": "Si2–C5", "group": "CH₂(Si)", "length_ang": 1.832, "bond_order": 0.88, "charge": -1.11, "angle_from_the_leaving_atom": 116}], "other_changing_bonds": [{"atoms": "O1–H29", "length_ang": 1.213, "bond_order": 0.41}, {"atoms": "O11–H29", "length_ang": 1.196, "bond_order": 0.43}]}, {"point": "intermediate 3", "what": "an intermediate with the bond broken and nothing in its place", "molecules": "Si₃C₂H₁₁O⁺ + SiCH₆ + 4 H₂O", "free_energy_at_25_C_kJ_per_mol": {"ωB97M-V": 113.2, "PBE0-D3(BJ)": 107.8, "r²SCAN-D4": 100.8, "LC-ωPBE-D3(BJ)": 122.7, "ωB97M-V in C-PCM": 113.0}, "energy_without_thermal_terms_by_ωB97M-V_kJ_per_mol": 53.0, "centre": "Si2", "centre's_charge": 1.64, "centre's_neighbours": [{"atoms": "Si2–C7", "group": "CH₃(Si), which leaves", "length_ang": 3.819, "bond_order": 0, "charge": -0.89}, {"atoms": "Si2–O1", "group": "OH", "length_ang": 1.597, "bond_order": 0.94, "charge": -0.88, "hydrogen_bonds_accepted": 1, "angle_from_the_leaving_atom": 73}, {"atoms": "Si2–C3", "group": "CH₂(Si)", "length_ang": 1.825, "bond_order": 0.9, "charge": -1.1, "angle_from_the_leaving_atom": 135}, {"atoms": "Si2–C5", "group": "CH₂(Si)", "length_ang": 1.828, "bond_order": 0.89, "charge": -1.11, "angle_from_the_leaving_atom": 84}]}, {"point": "held point 1", "what": "No lower saddle was found for this part, in which Si2–O9 forms and H34 moves from O9 to O11. In its place this is the structure relaxed with Si2–O9 held apart, from which DFT falls to the bonded side when it's let go.", "force_left_on_that_bond_eV_per_ang": 0.06, "free_energy_at_25_C_kJ_per_mol": {"ωB97M-V": 110.7, "PBE0-D3(BJ)": 109.0, "r²SCAN-D4": 102.6, "LC-ωPBE-D3(BJ)": 120.0, "ωB97M-V in C-PCM": 105.3}, "energy_without_thermal_terms_by_ωB97M-V_kJ_per_mol": 51.8, "note": "By ωB97M-V, with the thermal terms, it lies under a neighbouring minimum, and so is no barrier from that side.", "centre": "Si2", "centre's_charge": 1.63, "centre's_neighbours": [{"atoms": "Si2–C7", "group": "CH₃(Si), which leaves", "length_ang": 3.763, "bond_order": 0, "charge": -0.89}, {"atoms": "Si2–O1", "group": "OH", "length_ang": 1.602, "bond_order": 0.93, "charge": -0.87, "hydrogen_bonds_accepted": 1, "angle_from_the_leaving_atom": 73}, {"atoms": "Si2–C3", "group": "CH₂(Si)", "length_ang": 1.827, "bond_order": 0.91, "charge": -1.1, "angle_from_the_leaving_atom": 78}, {"atoms": "Si2–C5", "group": "CH₂(Si)", "length_ang": 1.829, "bond_order": 0.89, "charge": -1.11, "angle_from_the_leaving_atom": 139}, {"atoms": "Si2–O9", "group": "OH₂", "length_ang": 3.368, "bond_order": 0, "charge": -0.78, "hydrogen_bonds_accepted": 1, "angle_from_the_leaving_atom": 136}]}, {"point": "the products' complex", "molecules": "Si₃C₂H₁₂O₂ + SiCH₆ + H₃O⁺ + 2 H₂O", "energy_without_thermal_terms_by_ωB97M-V_kJ_per_mol": -108.6, "centre": "Si2", "centre's_charge": 1.71, "centre's_neighbours": [{"atoms": "Si2–C7", "group": "CH₃(Si), which leaves", "length_ang": 4.67, "bond_order": 0, "charge": -0.88}, {"atoms": "Si2–O1", "group": "OH", "length_ang": 1.669, "bond_order": 0.72, "charge": -0.86, "hydrogen_bonds_accepted": 1}, {"atoms": "Si2–C3", "group": "CH₂(Si)", "length_ang": 1.852, "bond_order": 0.81, "charge": -1.12}, {"atoms": "Si2–C5", "group": "CH₂(Si)", "length_ang": 1.846, "bond_order": 0.82, "charge": -1.11}, {"atoms": "Si2–O10", "group": "OH", "length_ang": 1.668, "bond_order": 0.72, "charge": -0.86, "hydrogen_bonds_accepted": 1}], "imaginary_modes_counted_as_real_per_cm": ["29i"]}], "barrier": {"range_over_the_methods_kJ_per_mol": 15.6, "that_range_as_percent_of_ωB97M-V's_barrier": 10, "by_ωB97M-V_it_runs": "from the separate reactants to saddle 1", "its_parts_by_ωB97M-V_kJ_per_mol": {"energy_in_a_vacuum": 45.9, "the_continuum": 48.5, "zero_point_energy": 3.3, "thermal_enthalpy": -3.5, "minus_T_times_entropy": 62.1}, "the_same_rise_by_the_structures'_B3LYP-D4_kJ_per_mol": 157.5}, "rates": [{"celsius": 25, "barrier_by_ωB97M-V_kJ_per_mol": 156.3, "log10_of_the_rate_per_second_with_1_mol_per_L_of_etchant": {"ωB97M-V": -14.6, "PBE0-D3(BJ)": -13.3, "r²SCAN-D4": -12.2, "LC-ωPBE-D3(BJ)": -14.9, "ωB97M-V in C-PCM": -14.2}, "log10_of_the_dilute_rate_constant_from_the_separate_reactants_by_ωB97M-V_L_per_mol_s": -14.6}, {"celsius": 80, "barrier_by_ωB97M-V_kJ_per_mol": 167.4, "log10_of_the_rate_per_second_with_1_mol_per_L_of_etchant": {"ωB97M-V": -11.9, "PBE0-D3(BJ)": -10.8, "r²SCAN-D4": -9.9, "LC-ωPBE-D3(BJ)": -12.2, "ωB97M-V in C-PCM": -11.5}}, {"celsius": 160, "barrier_by_ωB97M-V_kJ_per_mol": 183.2, "log10_of_the_rate_per_second_with_1_mol_per_L_of_etchant": {"ωB97M-V": -9.1, "PBE0-D3(BJ)": -8.2, "r²SCAN-D4": -7.5, "LC-ωPBE-D3(BJ)": -9.4, "ωB97M-V in C-PCM": -8.9}}], "net_reaction": {"about": "That bond's reaction with the neutral reagent, between separate molecules in the continuum with no explicit water, each at 1 mol/L but for water, which is pure. Against eight measured equilibria, ωB97M-V's net reactions are 28 kJ/mol (109%) too favourable for the four in which HF replaces a borate's OH, and 6 (47%) off on average for the rest.", "smiles": "O + O[Si](C[SiH3])(C[SiH3])C[SiH3] >> C[SiH3] + O[Si](O)(C[SiH3])C[SiH3]", "free_energy_at_25_C_kJ_per_mol": {"ωB97M-V": -98.0, "PBE0-D3(BJ)": -89.2, "r²SCAN-D4": -102.1, "LC-ωPBE-D3(BJ)": -88.0, "CCSD(T)": -96.6, "ωB97M-V in C-PCM": -104.8}, "energy_without_thermal_terms_by_ωB97M-V_kJ_per_mol": -82.4}, "other_saddles_or_held_points": {"about": "These are the structures' own B3LYP-D4 energies, with no thermal terms, above the reactants' complex. None is on the paths above.", "list": [{"between": ["the reactants' complex", "an adduct"], "is_a_saddle": true, "energy_kJ_per_mol": 51.5, "changing_bonds_ang": ["Si–O 2.28"]}]}, "starts_in_the_search": 9389, "series": ["Si(OH)–CH₂SiH₃, with OH or CH₂SiH₃ on the centre, in which what changes is the number of CH₂SiH₃ groups on the centre", "Si(CH₂SiH₃)₂(OH)–CH₂SiH₃ with each etchant"], "structures_ang": {"the separate cluster": ["O -0.189 2.246 0.253", "Si -0.219 0.607 -0.087", "C 0.137 0.495 -1.913", "Si 1.801 1.100 -2.511", "C 1.088 -0.270 0.922", "Si 1.288 -2.107 0.639", "C -1.911 -0.087 0.301", "Si -2.446 -0.092 2.092", "H -0.343 2.523 1.168", "H 0.032 -0.563 -2.215", "H -0.650 1.054 -2.450", "H 1.996 2.541 -2.203", "H 2.907 0.342 -1.869", "H 1.934 0.930 -3.983", "H 0.870 -0.115 1.994", "H 2.064 0.210 0.727", "H 0.027 -2.834 0.941", "H 1.649 -2.390 -0.776", "H 2.359 -2.673 1.503", "H -1.952 -1.128 -0.069", "H -2.654 0.486 -0.283", "H -3.862 -0.523 2.236", "H -1.604 -1.017 2.895", "H -2.323 1.266 2.688"], "the reactants' complex": ["O -0.847 0.244 0.116", "Si -0.050 -0.675 -1.051", "C 0.320 -2.301 -0.223", "Si -1.096 -3.204 0.601", "C 1.515 0.212 -1.553", "Si 2.663 0.774 -0.189", "C -1.175 -0.895 -2.523", "Si -1.912 0.645 -3.288", "O -0.782 2.948 -0.003", "O -0.042 2.791 2.678", "O 1.625 -1.133 3.252", "O -0.456 0.264 2.641", "H -0.622 0.158 1.634", "H 1.104 -2.142 0.538", "H 0.753 -2.972 -0.988", "H -0.651 -4.527 1.115", "H -1.629 -2.429 1.750", "H -2.214 -3.441 -0.350", "H 2.078 -0.460 -2.227", "H 1.246 1.101 -2.152", "H 2.018 1.802 0.666", "H 3.911 1.361 -0.746", "H 3.057 -0.363 0.687", "H -2.011 -1.558 -2.235", "H -0.604 -1.428 -3.306", "H -0.852 1.599 -3.709", "H -2.796 1.347 -2.321", "H -2.725 0.310 -4.487", "H -1.596 3.416 -0.252", "H -0.889 1.226 -0.014", "H -0.101 3.283 -0.609", "H -0.312 2.994 1.751", "H -0.655 3.288 3.243", "H 2.237 -1.169 2.497", "H 1.378 -2.058 3.417", "H -0.263 1.267 2.761", "H 0.376 -0.278 2.880"], "saddle 1": ["O -2.131 0.242 -0.140", "Si -0.708 1.050 -0.004", "C -1.094 2.824 0.356", "Si -2.041 3.178 1.936", "C 0.433 0.278 1.234", "Si 2.215 0.850 1.299", "C 0.151 1.096 -1.776", "Si 1.040 0.605 -3.410", "O -0.130 -3.337 1.760", "O 2.006 -2.653 0.086", "O -1.848 -2.465 -0.200", "O 0.263 -1.547 -1.573", "H -2.134 -0.745 -0.122", "H -0.142 3.383 0.396", "H -1.673 3.239 -0.487", "H -1.325 2.630 3.118", "H -2.195 4.643 2.127", "H -3.396 2.570 1.891", "H -0.015 0.455 2.228", "H 0.435 -0.813 1.081", "H 2.888 0.624 -0.006", "H 2.287 2.302 1.607", "H 2.964 0.113 2.348", "H -0.697 1.626 -2.248", "H 0.910 1.834 -1.456", "H 0.136 -0.225 -4.233", "H 2.294 -0.111 -3.096", "H 1.337 1.878 -4.103", "H -0.157 -2.767 2.547", "H -0.200 -4.242 2.103", "H 0.997 -1.908 -0.989", "H 1.344 -2.985 0.736", "H 2.419 -3.446 -0.288", "H -1.347 -2.863 0.554", "H -2.516 -3.112 -0.471", "H 0.197 -0.246 -1.587", "H -0.571 -1.956 -1.219"], "intermediate 1": ["O -0.670 1.002 -0.683", "Si -0.718 0.386 0.792", "C 0.410 1.091 2.040", "Si 0.273 2.963 2.295", "C -2.346 -0.283 1.255", "Si -3.654 0.971 1.804", "C 0.451 -1.732 0.338", "Si 1.375 -3.385 0.189", "O 2.934 -0.065 -1.698", "O -1.222 -0.699 -2.863", "O 1.405 2.129 -1.574", "O 1.352 -1.492 -3.389", "H 0.413 -1.230 -3.220", "H 0.216 0.583 3.000", "H 1.454 0.881 1.750", "H 0.832 3.660 1.111", "H -1.146 3.360 2.463", "H 1.038 3.341 3.506", "H -2.211 -1.006 2.077", "H -2.751 -0.828 0.384", "H -4.940 0.257 1.985", "H -3.247 1.595 3.086", "H -3.813 2.029 0.777", "H -0.434 -1.826 -0.309", "H 0.215 -1.675 1.415", "H 2.615 -3.315 0.996", "H 1.707 -3.629 -1.233", "H 0.501 -4.469 0.696", "H 3.794 0.043 -2.131", "H 0.171 1.500 -1.040", "H 1.167 -0.972 -0.009", "H -1.134 -0.031 -2.152", "H -1.640 -0.229 -3.601", "H 1.760 2.761 -0.929", "H 2.061 1.377 -1.613", "H 2.396 -0.623 -2.320", "H 1.388 -2.441 -3.195"], "saddle 2": ["O 0.791 1.319 -1.035", "Si -0.634 1.212 -0.401", "C -1.621 -0.312 -0.576", "Si -2.271 -0.666 -2.317", "C -1.449 2.753 0.128", "Si -2.307 3.760 -1.226", "C 0.244 0.547 2.204", "Si 0.794 -0.154 3.860", "O 2.403 -0.393 -1.550", "O 1.088 -2.805 0.783", "O 1.160 -2.747 -2.035", "O 3.323 -1.227 0.785", "H 1.579 0.445 -1.310", "H -1.002 -1.177 -0.283", "H -2.481 -0.248 0.112", "H -3.244 -1.782 -2.250", "H -2.934 0.534 -2.882", "H -1.138 -1.048 -3.196", "H -0.685 3.406 0.585", "H -2.206 2.509 0.893", "H -1.348 4.071 -2.314", "H -2.809 5.021 -0.631", "H -3.443 2.991 -1.787", "H 0.611 -0.141 1.427", "H -0.857 0.599 2.203", "H 2.275 -0.259 3.895", "H 0.214 -1.505 4.062", "H 0.350 0.730 4.967", "H 1.737 -3.420 -2.430", "H 2.829 -0.633 -0.671", "H 1.933 -1.224 -1.830", "H 1.179 -3.715 1.106", "H 0.679 1.549 2.071", "H 0.370 -2.729 -2.599", "H 1.026 -2.885 -0.194", "H 2.541 -1.814 0.945", "H 3.300 -0.563 1.491"], "intermediate 2": ["O -0.505 0.702 -0.269", "Si 0.401 0.608 1.008", "C -0.061 -0.591 2.319", "Si -1.514 -0.123 3.428", "C 1.377 2.088 1.485", "Si 0.370 3.664 1.751", "C 1.636 -1.379 -2.145", "Si 2.410 -1.494 -0.469", "O -1.632 -0.289 -3.701", "O -1.207 -3.328 -0.537", "O -2.056 -0.942 -1.227", "O -0.114 1.758 -2.731", "H -1.066 -0.904 -4.193", "H -0.322 -1.545 1.829", "H 0.817 -0.769 2.964", "H -1.800 -1.244 4.357", "H -1.191 1.091 4.218", "H -2.720 0.147 2.607", "H 1.941 1.857 2.405", "H 2.107 2.306 0.686", "H -0.191 4.124 0.458", "H 1.247 4.722 2.309", "H -0.748 3.415 2.694", "H 1.850 -0.404 -2.608", "H 2.046 -2.174 -2.790", "H 2.025 -2.692 0.307", "H 1.892 -0.331 0.389", "H 3.873 -1.271 -0.436", "H -1.383 -0.237 -0.758", "H -1.050 0.486 -3.478", "H -1.742 -1.870 -0.984", "H -0.622 -3.257 0.235", "H 0.546 -1.509 -2.076", "H -1.925 -0.802 -2.227", "H -1.927 -3.911 -0.247", "H -0.545 2.625 -2.783", "H -0.216 1.472 -1.787"], "saddle 3": ["O -0.488 0.669 -0.263", "Si 0.419 0.570 1.025", "C -0.074 -0.609 2.338", "Si -1.557 -0.133 3.407", "C 1.381 2.066 1.464", "Si 0.369 3.645 1.701", "C 1.629 -1.362 -2.148", "Si 2.419 -1.514 -0.484", "O -1.651 -0.244 -3.708", "O -1.181 -3.357 -0.494", "O -2.050 -0.921 -1.172", "O -0.103 1.805 -2.729", "H -1.090 -0.852 -4.213", "H -0.319 -1.571 1.854", "H 0.790 -0.776 3.005", "H -1.850 -1.243 4.346", "H -1.261 1.096 4.181", "H -2.745 0.110 2.551", "H 1.951 1.857 2.386", "H 2.107 2.270 0.657", "H -0.202 4.071 0.401", "H 1.251 4.716 2.226", "H -0.740 3.414 2.659", "H 1.823 -0.371 -2.584", "H 2.049 -2.131 -2.817", "H 2.058 -2.734 0.269", "H 1.885 -0.382 0.415", "H 3.875 -1.255 -0.447", "H -1.278 -0.151 -0.681", "H -1.066 0.522 -3.478", "H -1.744 -1.845 -0.948", "H -0.582 -3.287 0.268", "H 0.542 -1.514 -2.076", "H -1.943 -0.792 -2.162", "H -1.893 -3.943 -0.192", "H -0.538 2.670 -2.764", "H -0.193 1.508 -1.792"], "intermediate 3": ["O -0.497 -0.950 0.155", "Si 1.019 -0.728 -0.295", "C 2.115 -2.157 -0.003", "Si 1.966 -3.636 -1.177", "C 1.337 0.467 -1.641", "Si 0.552 0.126 -3.328", "C 0.004 2.373 1.689", "Si 1.275 1.168 2.274", "O -1.726 -1.499 2.643", "O -1.644 2.878 -1.464", "O -2.458 0.464 -0.455", "O -3.395 0.633 2.103", "H -1.091 -1.328 3.356", "H 1.919 -2.528 1.018", "H 3.160 -1.801 -0.039", "H 2.890 -4.699 -0.716", "H 0.575 -4.152 -1.172", "H 2.328 -3.230 -2.556", "H 2.430 0.552 -1.771", "H 0.962 1.453 -1.313", "H 0.920 1.225 -4.252", "H -0.922 0.062 -3.197", "H 1.046 -1.162 -3.874", "H 0.406 2.996 0.875", "H -0.897 1.851 1.335", "H 2.582 1.749 2.648", "H 0.807 0.167 3.256", "H 1.692 0.291 1.064", "H -2.884 0.629 0.424", "H -1.200 -1.426 1.819", "H -1.303 -0.329 -0.133", "H -0.731 3.064 -1.193", "H -0.278 3.031 2.527", "H -2.175 1.345 -0.805", "H -1.618 2.882 -2.434", "H -4.315 0.356 2.228", "H -2.850 -0.136 2.402"], "held point 1": ["O 0.002 -1.040 0.608", "Si -0.102 0.405 -0.077", "C -1.499 1.421 0.517", "Si -1.321 3.300 0.531", "C 0.630 0.651 -1.735", "Si 2.492 0.461 -1.968", "C 0.805 0.970 3.532", "Si 2.018 1.176 2.153", "O -2.389 -1.405 -1.761", "O 1.136 -3.020 -0.493", "O -2.512 -2.372 0.827", "O -0.280 -2.819 -2.766", "H -3.228 -1.398 -2.245", "H -1.760 1.079 1.533", "H -2.351 1.167 -0.142", "H -1.038 3.796 -0.838", "H -2.580 3.904 1.026", "H -0.203 3.692 1.425", "H 0.340 1.659 -2.079", "H 0.125 -0.077 -2.397", "H 2.834 0.711 -3.388", "H 3.202 1.443 -1.110", "H 2.927 -0.905 -1.589", "H 0.113 1.826 3.570", "H 1.353 0.920 4.487", "H 1.212 1.312 0.835", "H 2.767 2.450 2.148", "H 2.887 0.013 1.882", "H -1.649 -1.945 1.001", "H -1.090 -2.340 -2.454", "H -3.132 -1.938 1.432", "H 0.671 -3.018 -1.376", "H 0.226 0.042 3.411", "H -2.598 -1.775 -0.871", "H 0.525 -1.827 0.187", "H 2.072 -2.860 -0.692", "H -0.603 -3.660 -3.124"], "the products' complex": ["O 1.396 -0.414 -0.279", "Si 0.404 -0.370 1.062", "C 1.422 -0.250 2.605", "Si 0.509 -0.278 4.242", "C -0.671 -1.864 0.915", "Si 0.179 -3.530 0.813", "C 0.156 2.430 -2.668", "Si 1.073 3.331 -1.313", "O -2.081 -0.886 -2.458", "O -0.611 0.949 0.961", "O -2.622 0.958 -0.855", "O 0.391 -1.205 -2.669", "H 2.120 0.227 -0.358", "H 2.009 0.685 2.558", "H 2.150 -1.081 2.603", "H -0.273 -1.534 4.387", "H -0.432 0.867 4.339", "H 1.464 -0.193 5.377", "H -1.356 -1.879 1.781", "H -1.302 -1.748 0.016", "H 1.098 -3.727 1.965", "H 0.972 -3.647 -0.437", "H -0.824 -4.627 0.830", "H -0.648 3.061 -3.079", "H -0.294 1.507 -2.275", "H 1.695 4.583 -1.820", "H 0.160 3.696 -0.196", "H 2.158 2.485 -0.745", "H -2.298 -0.106 -1.777", "H -1.034 -1.014 -2.540", "H -2.628 1.809 -1.321", "H -1.898 1.027 -0.181", "H 0.841 2.160 -3.488", "H -2.457 -1.710 -2.099", "H -0.323 1.812 1.296", "H 0.735 -0.624 -3.365", "H 0.818 -0.899 -1.828"]}, "run_times": ["search by a learned potential (OrbMol-v2) plus a model of solvation (37 atoms): 1,112 s on 32 vCPUs (AMD EPYC).", "convergence of saddles, with the descents to their ends, by B3LYP-D4 in C-PCM water, in PySCF, 10 runs (37 atoms): 100 to 2,448 s each on 16 vCPUs (AMD EPYC, Intel Xeon).", "relaxation of the lowest candidates by B3LYP-D4 in C-PCM water, in PySCF, 6 runs (37 atoms): 93 to 1,033 s each on 16 vCPUs (AMD EPYC, Intel Xeon).", "vibrations by B3LYP-D4 in C-PCM water, in PySCF, 9 runs (37 atoms): 906 to 2,179 s each on 32 vCPUs (AMD EPYC, Intel Xeon).", "def2-TZVPD single points in PySCF, in four functionals in SMD water, and in ωB97M-V also in C-PCM and a vacuum, 11 runs (37 atoms): 778 to 1,186 s each on 8 vCPUs (AMD EPYC, Intel Xeon).", "search by a learned potential (OrbMol-v2) plus a model of solvation, 3 runs (13 to 24 atoms): 43 to 310 s each on 16 vCPUs (AMD EPYC).", "relaxation of the lowest candidates by B3LYP-D4 in C-PCM water, in PySCF, 2 runs (19 to 24 atoms): 153 to 377 s each on 8 vCPUs (AMD EPYC).", "vibrations by B3LYP-D4 in C-PCM water, in PySCF, 2 runs (19 to 24 atoms): 228 to 740 s each on 16 vCPUs (AMD EPYC).", "relaxation of the lowest candidates by B3LYP-D4 in C-PCM water, in PySCF, 3 runs (3 to 13 atoms): 17 to 107 s each on 4 vCPUs (AMD EPYC, Intel Xeon).", "vibrations by B3LYP-D4 in C-PCM water, in PySCF, 3 runs (3 to 13 atoms): 7 to 149 s each on 4 vCPUs (AMD EPYC, Intel Xeon).", "search by a learned potential (OrbMol-v2) plus a model of solvation, 2 runs (3 to 8 atoms): 10 to 21 s each on 4 vCPUs (AMD EPYC, Intel Xeon).", "def2-TZVPD single points in PySCF, in four functionals in SMD water, and in ωB97M-V also in C-PCM and a vacuum, 5 runs (3 to 24 atoms): 18 to 448 s each on 4 vCPUs (AMD EPYC, Intel Xeon)."]}